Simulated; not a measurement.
{"formula": "K2SnCl6", "space_group": "P4/mnc", "property": "refractive index and optical absorption", "method": {"name": "r²SCAN+rVV10 by independent particles, moved to HSE06's gap, without excitons, local fields, phonons or spin–orbit coupling", "program": "dft", "known_error": "In our tests on 54 crystals with direct gaps over 1.2 eV, it missed the refractive index measured below the gap by 3% on average, while Abbe numbers were about a quarter too high, and absorption near the edge was often only half the measured."}, "notes": ["The onsets rest on HSE06's gap, which is too narrow in such halides, and leave out excitons, which lower a real edge and so take back part of that error. In our tests on five, that gap lay from 1.5 eV under the measured edge of absorption to 0.3 above it.", "The remaining notes are on the crystal's structure and ground state.", "The gap of a halide in r²SCAN+rVV10 is typically 25 to 35% too narrow, by our tests."], "structure": {"cell": {"a": 6.876, "c": 10.22}, "sites": [["K", "4d", 0, 0.5, 0.25], ["Sn", "2a", 0, 0, 0], ["Cl", "4e", 0, 0, 0.24], ["Cl", "8h", 0.2028, 0.2907, 0]], "relaxed_in": "r²SCAN+rVV10", "starting_structure": "a measured one from the Crystallography Open Database"}, "values": {"refractive_index_at_long_wavelengths": 1.74, "electronic_permittivity": 3.02, "refractive_index_at_589_nm": 1.77, "refractive_index_at_589_nm_by_polarisation": {"across c": 1.77, "along c": 1.76}, "birefringence_at_long_wavelengths": 0.005, "birefringence_at_589_nm": 0.006, "abbe_number": 34, "onset_of_direct_absorption_at_1_per_μm_eV": 4.35, "onset_above_band_gap_eV": 0.32, "onset_of_direct_absorption_at_10_per_μm_eV": 4.89, "direct_absorption_at_589_nm_per_μm": 0, "efficiency_of_an_ideal_solar_cell_0.5_μm_thick_by_direct_absorption_percent": 0.0}, "measured": ["Measured on K2SnCl6 (I1_1 type, Fm-3m): refractive index 1.6574 (at 589 nm).", "Measured on K2SnCl6 (Fm-3m): refractive index 1.6517 (single crystal, at 656.3 nm).", "Measured on K2SnCl6 (cubic, Fm-3m): refractive index 1.657 (at 589 nm).", "Measured on K2SnCl6 (Fm-3m): refractive index 1.657 (single crystal, at 589 nm, 298 K).", "Measured on K2SnCl6 (Fm-3m): refractive index 1.653 (powder, at 589 nm, grain immersion in white light)."], "ground_state": {"method": "r²SCAN+rVV10", "program": "dft", "energy_above_hull_meV_per_atom": 0, "magnetic_order": "none"}, "notes_on_the_results": {"notes": ["Every transition is moved up by 0.86 eV, which makes the least direct gap 4.02 eV, as in HSE06. That is also its band gap.", "The transition across r²SCAN+rVV10's least direct gap, at Γ, is forbidden or nearly so: its Kane energy 2|p|²/m is under 0.01 eV. The first transition at that point whose mean Kane energy is 1 eV or more lies 0.32 eV higher.", "Direct absorption that is under 1 per μm, but can still matter in a thick piece, begins at the least direct gap of 4.02 eV.", "Some polarisation reaches 1 per μm at 4.34 eV, and at 4.50 eV all of them do, a spread of 0.16 eV. By axis, it is first reached at 4.34 eV across c and 4.50 eV along c.", "Up to 11 eV, the mean ε₂, smoothed, has 5 peaks, of which the lowest in energy and the most prominent are 1.3 at 5.3 eV, 3.8 at 7.8 eV, 4.4 at 9.4 eV and 5.2 at 10.6 eV."]}, "run_times": {"this_property": ["HSE06 single point with band energies (18 atoms, 18 k-points, bands at 4 k-points): 23 s on 16 vCPUs (AMD EPYC).", "r²SCAN+rVV10 single point with independent-particle optics, 2 runs (18 atoms, 36 k-points): 24 s (1 k-point for the optics, 38 empty bands) and 6.0 min (87 empty bands) on 4 vCPUs (AMD EPYC).", "Together these used 32 vCPU-minutes."]}}